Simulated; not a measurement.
{"formula": "V5Fe3", "space_group": "P4/mmm", "property": "magnetic ground state among collinear orders", "method": {"name": "r²SCAN", "program": "dft", "known_error": "On metals of V to Ni other than oxides and halides in our tests, it told rightly whether a magnet has a net moment or is an antiferromagnet in 82 of 96, made strong magnets' net moments 14% too large on average, and gave moments to 13 of 22 that have no magnetic order. Its competing phases and elements may have used any of our builds. Put on one zero, their energies agreed within 0.13 meV per atom in nine of ten, but about one magnetic run in fifty ended in another state."}, "notes": ["The moments are spins alone, and a site's is that within a sphere whose radius is about 0.4 of its atom's shortest bond.", "A label such as V1 counts that element's sites, in the structure's order.", "The polarisation is averaged over about 0.1 eV.", "Moments that are too large can reverse the polarisation's sign, as they do in iron.", "r²SCAN puts the magnetic metals Cr, Fe and Co too low in energy beside many of their compounds, so one that has been made can seem unstable, most of all where that element is among its competing phases.", "In our tests r²SCAN made most magnetic metals' net moments too large, a few by over half. A weak moment can be several times too large, and even a large one may not be real."], "caution": "Some of these results are doubtful; see the notes after them.", "values": {"magnetic_order": "ferrimagnetic", "kind_of_order_is_decided_in_this_method": true, "net_moment_μB_per_formula_unit": 0.87, "magnetisation_T": 0.1, "site_moments_μB": {"V1": -1.48, "V2": -1.11, "V3": 1.22, "Fe1": -2.25, "Fe2": 2.36}, "spin_polarisation_at_fermi_level_percent": 2, "list_of_orders": [{"order": "the ground state's order (spins opposed in all of the Fe2–V2 pairs at 2.54 Å and all of the V2–V3 pairs at 2.57 Å)", "energy_meV_per_magnetic_atom": -15.8}, {"order": "spins opposed in all of the Fe2–V2 pairs at 2.54 Å and none of the V2–V3 pairs at 2.57 Å (0.7 to 1.4 μB on V)", "energy_meV_per_magnetic_atom": 0}, {"order": "spins opposed in half of the Fe2–V2 pairs at 2.54 Å (0.3 μB on only 3/5 of the V and 1.6 μB on Fe)", "energy_meV_per_magnetic_atom": 105}]}, "structure": {"cell": {"a": 2.961, "c": 11.669}, "sites": [["V", "1a", 0, 0, 0], ["V", "2g", 0, 0, 0.248], ["V", "2h", 0.5, 0.5, 0.3762], ["Fe", "1b", 0, 0, 0.5], ["Fe", "2h", 0.5, 0.5, 0.1246]], "relaxed_in": "r²SCAN", "starting_structure": "a calculated one from the Alexandria database"}, "ground_state": {"method": "r²SCAN", "program": "dft", "energy_above_hull_meV_per_atom": 19}, "notes_on_the_results": {"notes": ["By their coarse meshes of k-points, the list's energies can be several meV off.", "Spins are opposed in all of the Fe2–V2 pairs at 2.54 Å and in all of the Fe1–V3 pairs at 2.54 Å.", "This is the lowest state found from 93 collinear starts. The list's distances and energies, per V or Fe atom, are from rougher runs with fewer k-points, on one structure close to the final one. With the two compared states relaxed and with the full k-points, this state lies 8.7 meV per V or Fe atom below the state that parallel spins led to. Some spins of a parallel start turned over by themselves, so there is no relaxed parallel state to compare with."]}}